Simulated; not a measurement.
{"formula": "CsRhUS3", "space_group": "Cmcm", "property": "relaxed structure and formation energy", "method": {"name": "r²SCAN+rVV10", "program": "dft", "known_error": "On compounds of Pa to Cm in our tests, with or without rVV10, it missed over 50 measured formation enthalpies by 0.07 to 0.08 eV per atom and 147 volumes by 2.2% on average. Its competing phases and elements may have used any of our builds. Put on one zero, their energies agreed within 0.13 meV per atom in nine of ten, but about one magnetic run in fifty ended in another state."}, "notes": ["A learned potential took the relaxation's first steps, and DFT finished it. No distortion of lower symmetry was looked for, except any that an order of spins or orbitals brings, so the crystal may be unstable against one.", "The values with spin–orbit coupling rest on a further run, with no atom moved and the spins started along c. All the others leave it out. With Pa to Cm we haven't tested the coupling's effect on the formation energy against measurement, and it can differ much between functionals and between programs.", "The hull is built from a list of measured and predicted phases of these elements, in the same method. Most of those were relaxed by a learned potential and then loosely by DFT, which in a few left the potential's cell as it was.", "In our tests the cohesive energies of 22 transition metals missed by 0.4 eV per atom on average, and a compound carries its elements' errors in proportion.", "In our tests the cohesive energies of Th to Cm missed by up to 1 eV per atom.", "The states at the Fermi level are averaged over about 0.1 eV.", "A label such as S1 counts that element's sites, in the structure's order.", "The formation energy is relative to bcc Cs, fcc Rh, α-U and orthorhombic S₈.", "Our list of phases has no other structure of this formula, so none was compared.", "A partly filled 5f shell has several states in r²SCAN, and a calculation can end in one that is up to 0.1 eV per atom above the lowest, with another gap and another ranking of the magnetic orders.", "The moments on uranium are the spins alone, without the orbital moment, which opposes the spin and is usually as large or larger. The real moments on uranium, and their order, may be quite different, or they may vanish.", "Uranium has no stable isotope, so this crystal is radioactive.", "r²SCAN puts the filled 5f levels of uranium too high and the empty ones too low, which can close a gap.", "r²SCAN+rVV10 can give a metal moments that are too large, or that the real one lacks, and can choose the wrong order."], "structure": {"cell": {"a": 3.744, "b": 15.551, "c": 10.218}, "sites": [["Cs", "4c", 0, 0.2604, 0.25], ["Rh", "4c", 0, 0.5359, 0.25], ["U", "4a", 0, 0, 0], ["S", "4c", 0, 0.9487, 0.25], ["S", "8f", 0, 0.3805, 0.5511]], "relaxed_in": "r²SCAN+rVV10", "before_relaxation": {"source": "a calculated one from the Open Quantum Materials Database", "space_group": "Cmcm", "cell": {"a": 3.818, "b": 15.737, "c": 10.192}, "sites": [["Cs", "4c", 0, 0.2583, 0.25], ["Rh", "4c", 0, 0.5331, 0.25], ["U", "4a", 0, 0, 0], ["S", "4c", 0, 0.9483, 0.25], ["S", "8f", 0, 0.3852, 0.5505]]}}, "values": {"formation_energy_eV_per_atom": -1.407, "energy_above_hull_meV_per_atom": 14, "cohesive_energy_eV_per_atom": 5.05, "band_gap_eV": 0.0, "states_at_fermi_level_per_eV_per_atom": 0.37, "unenhanced_sommerfeld_coefficient_mJ_per_K2_per_mol_of_atoms": 0.86, "density_g_per_cm3": 6.37, "volume_Å3_per_atom": 24.78, "magnetic_order": "antiferromagnetic", "kind_of_order_is_decided_in_this_method": true, "net_moment_μB_per_formula_unit": 0.0, "formation_energy_with_spin_orbit_eV_per_atom": -1.42, "band_gap_with_spin_orbit_eV": 0.0, "states_at_fermi_level_with_spin_orbit_per_eV_per_atom": 0.38, "dimensions_of_bonding": 3, "is_polar": false, "nearest_neighbours_Å": {"Rh–S": 2.31, "U–S": 2.68, "Cs–S": 3.48}, "neighbours": {"Cs": "8 S (2 at 3.48, 4 at 3.53 and 2 at 3.60 Å)", "Rh": "4 S (2 at 2.31 and 2 at 2.41 Å) and 4 U at 3.22 Å [RhS₄ tetrahedron, angles 108 to 115°]", "U": "6 S (2 at 2.68 and 4 at 2.69 Å) and 4 Rh at 3.22 Å [US₆ octahedron]", "S1": "2 Rh at 2.31 Å (108° apart), 2 U at 2.68 Å and 2 Cs at 3.48 Å", "S2": "1 Rh at 2.41 Å, 2 U at 2.69 Å and 3 Cs (2 at 3.53 and 1 at 3.60 Å)"}, "shortest_distances_of_other_pairs_Å": {"Cs–Cs": 3.74, "Rh–Rh": 3.74, "U–U": 3.74, "Cs–Rh": 3.96}, "lowest_mixture_of_other_formulas": [{"formula": "Cs2U2S5", "space_group": "Cmce", "share_of_atoms": 0.75, "formation_energy_eV_per_atom": -1.762, "structure_is_from": "Alexandria"}, {"formula": "Rh17S15", "space_group": "Pm-3m", "share_of_atoms": 0.178, "formation_energy_eV_per_atom": -0.563, "structure_is_from": "the Materials Project"}, {"formula": "Rh", "share_of_atoms": 0.072}], "energy_above_that_mixture_meV_per_atom": 14}, "notes_on_the_results": {"notes": ["Through its 4 S, Rh shares edges with 4 U, and corners with 2 Rh (Rh–S–Rh 108°). Through its 6 S, U shares edges with 4 Rh and 2 U, and corners with 2 U (U–S–U 145°). That count leaves out Cs.", "The relaxed crystal is itself among the listed phases, one from OQMD."]}, "run_times": {"relaxation_and_ground_state": ["The learned potential PET-OMat, first guess at the structure, which DFT may not use (12 atoms): 11 s on 4 vCPUs (AMD EPYC).", "r²SCAN+rVV10 single point (12 atoms, 48 k-points, spin-polarised): 29 s on 4 vCPUs (Intel Xeon).", "r²SCAN+rVV10 single point, 13 runs: from 6 s (12 atoms, 192 k-points, light settings) to 2.2 min (24 atoms, 96 k-points, spin-polarised, light settings) on 16 vCPUs, summing to 11 min.", "r²SCAN+rVV10 relaxation, 2 runs (spin-polarised): 2.0 min (12 atoms, 144 k-points, 7 steps) and 2.4 min (24 atoms, 72 k-points, 6 steps) on 16 vCPUs (AMD EPYC).", "r²SCAN+rVV10 single point, 3 runs (spin-polarised, light settings): from 23 s (12 atoms, 192 k-points) to 49 s (24 atoms, 96 k-points) on 16 vCPUs (AMD EPYC), summing to 97 s.", "r²SCAN+rVV10 single point with band energies (24 atoms, 160 k-points, bands at 108 k-points, spin-polarised): 60 s on 16 vCPUs (AMD EPYC).", "r²SCAN+rVV10 single point with density of states (24 atoms, 32 k-points, 256-point k-mesh for the density of states, spin-polarised): 66 s on 16 vCPUs (Intel Xeon).", "r²SCAN+rVV10+SOC single point with density of states (24 atoms, 32 k-points, 256-point k-mesh for the density of states): 2.0 min on 16 vCPUs (AMD EPYC).", "Together these used 5.7 vCPU-hours."]}}